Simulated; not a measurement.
{"formula": "SrAgGa", "space_group": "P-6m2", "property": "relaxed structure and formation energy", "method": {"name": "r²SCAN", "program": "dft", "known_error": "On alloys and other crystals with few anions or none in our tests, it missed measured formation enthalpies by 0.05 eV per atom and volumes by 1.5% on average. Its competing phases and elements may have used any of our builds. Put on one zero, their energies agreed within 0.13 meV per atom in nine of ten, but about one magnetic run in fifty ended in another state."}, "notes": ["A learned potential took the relaxation's first steps, and DFT finished it. No distortion of lower symmetry was looked for, except any that an order of spins or orbitals brings, so the crystal may be unstable against one.", "The hull is built from a list of measured and predicted phases of these elements, in the same method. Most of those were relaxed by a learned potential and then loosely by DFT, which in a few left the potential's cell as it was.", "In our tests the cohesive energies of 22 transition metals missed by 0.4 eV per atom on average, and a compound carries its elements' errors in proportion.", "The states at the Fermi level are averaged over about 0.1 eV.", "The formation energy is relative to fcc Sr (ferromagnetic in r²SCAN, unlike the real metal; the moments lower that metal by about 8 meV per Sr atom), fcc Ag and α-Ga."], "structure": {"cell": {"a": 4.631, "c": 4.16}, "sites": [["Sr", "1a", 0, 0, 0], ["Ag", "1d", "1/3", "2/3", 0.5], ["Ga", "1f", "2/3", "1/3", 0.5]], "relaxed_in": "r²SCAN", "before_relaxation": {"source": "a calculated one from the Alexandria database", "space_group": "P-6m2", "cell": {"a": 4.689, "c": 4.14}, "sites": [["Sr", "1a", 0, 0, 0], ["Ag", "1d", "1/3", "2/3", 0.5], ["Ga", "1f", "2/3", "1/3", 0.5]]}}, "values": {"formation_energy_eV_per_atom": -0.385, "energy_above_hull_meV_per_atom": 59, "cohesive_energy_eV_per_atom": 2.89, "band_gap_eV": 0.0, "states_at_fermi_level_per_eV_per_atom": 0.57, "unenhanced_sommerfeld_coefficient_mJ_per_K2_per_mol_of_atoms": 1.35, "density_g_per_cm3": 5.7, "volume_Å3_per_atom": 25.75, "magnetic_order": "none", "dimensions_of_bonding": 3, "is_polar": false, "nearest_neighbours_Å": {"Ag–Ga": 2.67, "Sr–Ag": 3.39}, "neighbours": {"Sr": "6 Ag at 3.39 Å and 6 Ga at 3.39 Å", "Ag": "3 Ga at 2.67 Å and 6 Sr at 3.39 Å", "Ga": "3 Ag at 2.67 Å and 6 Sr at 3.39 Å"}, "lowest_mixture_of_other_formulas": [{"formula": "SrAg2", "space_group": "Imma", "share_of_atoms": 0.5, "formation_energy_eV_per_atom": -0.287, "structure_is_from": "the Materials Project"}, {"formula": "SrGa2", "space_group": "P6/mmm", "share_of_atoms": 0.5, "formation_energy_eV_per_atom": -0.602, "structure_is_from": "the Materials Project"}], "energy_above_that_mixture_meV_per_atom": 59}, "notes_on_the_results": {"notes": ["Another structure of this formula, one from Alexandria in space group C2/m, lies 16 meV per atom below the crystal. That structure has a formation energy of −0.401 eV per atom and 24.6 Å³ per atom, and is listed with 6 atoms in its primitive cell. On its own mesh of k-points, that structure's gap is zero in r²SCAN.", "No lower state came from starting with parallel or opposed spins."]}, "run_times": {"relaxation_and_ground_state": ["The learned potential PET-MAD, first guess at the structure, which DFT may not use (3 atoms): 14 s on 4 vCPUs (AMD EPYC).", "r²SCAN single point, 10 runs: from 6 s (3 atoms, 576 k-points, light settings) to 33 s (6 atoms, 384 k-points, spin-polarised, light settings) on 4 vCPUs (AMD EPYC), summing to 2.1 min.", "r²SCAN relaxation (3 atoms, 576 k-points, 5 steps): 11 s on 4 vCPUs (AMD EPYC).", "r²SCAN relaxation (3 atoms, 3,600 k-points, 5 steps): 9 s on 16 vCPUs (AMD EPYC).", "r²SCAN single point with band energies (3 atoms, 810 k-points, bands at 224 k-points): 12 s on 4 vCPUs (AMD EPYC).", "Together these used 13 vCPU-minutes."]}}